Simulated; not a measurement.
{"series": "Loss of OH from Si(OH)ₙCl₄₋ₙ as a radical, in the gas", "what_changes": "the number of OH ligands, n", "about": "These values are gathered from the members' own records, and the series may have further members that aren't given here. A pair of members is compared in the methods that have both. The methods disagree on it if two put it in opposite orders, each by more than any stated margin, and it's otherwise too close to tell if one is within that margin. Signs are counted likewise. A percentage is null where the mean size is within the margin. Agreement between methods doesn't show that they're right.", "quantities": [{"quantity": "the reaction's enthalpy at 298 K, in kJ/mol", "methods_and_checks": ["Single points, in Gaussian bases, on PBE0-D3(BJ) structures, with shared vibrational and spin–orbit terms. CCSD(T) is in a triple-zeta basis, with MP2's correction to quadruple zeta. A member may never have been made. The check that follows covers only the members that are marked as within it. On 36 measured main-group bond enthalpies (nearly all to H, halogens or alkyls, and none of them to Ga or In), ωB97M-V is off by a mean of 10 kJ/mol (3.1%), and passes the marks that were set beforehand."], "members": [{"member": "SiCl3(OH)", "ωB97M-V": 542.3, "PBE0-D3(BJ)": 514.9, "r²SCAN-D4": 514.5, "ωB97M(2)": 543.9, "CCSD(T)": 541.7}, {"member": "SiCl2(OH)2", "ωB97M-V": 554.7, "PBE0-D3(BJ)": 528.1, "r²SCAN-D4": 527.6, "ωB97M(2)": 555.0, "CCSD(T)": 554.3}, {"member": "SiCl(OH)3", "ωB97M-V": 565.9, "PBE0-D3(BJ)": 538.6, "r²SCAN-D4": 537.0, "ωB97M(2)": 565.3, "CCSD(T)": 565.6}, {"member": "Si(OH)4", "ωB97M-V": 577.0, "PBE0-D3(BJ)": 549.4, "r²SCAN-D4": 547.7, "ωB97M(2)": 575.4, "CCSD(T)": 576.9}], "agreement": {"margin": 4.0, "all methods": {"on_each_member's_sign": {"agree": 4, "disagree": 0}, "on_each_pair's_order": {"agree": 6, "disagree": 0}}, "PBE0-D3(BJ) against ωB97M-V": {"on_each_member's_sign": {"agree": 4, "disagree": 0}, "on_each_pair's_order": {"agree": 6, "disagree": 0}, "mean_difference": -27.2, "mean_absolute_difference_as_percent_of_the_mean_size": 4.9, "mean_absolute_difference_in_changes_between_members_as_percent_of_their_mean_size": 2.7}, "r²SCAN-D4 against ωB97M-V": {"on_each_member's_sign": {"agree": 4, "disagree": 0}, "on_each_pair's_order": {"agree": 6, "disagree": 0}, "mean_difference": -28.3, "mean_absolute_difference_as_percent_of_the_mean_size": 5.0, "mean_absolute_difference_in_changes_between_members_as_percent_of_their_mean_size": 6.7}, "ωB97M(2) against ωB97M-V": {"on_each_member's_sign": {"agree": 4, "disagree": 0}, "on_each_pair's_order": {"agree": 6, "disagree": 0}, "mean_difference": -0.075, "mean_absolute_difference_as_percent_of_the_mean_size": 0.2, "mean_absolute_difference_in_changes_between_members_as_percent_of_their_mean_size": 9.1}, "CCSD(T) against ωB97M-V": {"on_each_member's_sign": {"agree": 4, "disagree": 0}, "on_each_pair's_order": {"agree": 6, "disagree": 0}, "mean_difference": -0.35, "mean_absolute_difference_as_percent_of_the_mean_size": 0.1, "mean_absolute_difference_in_changes_between_members_as_percent_of_their_mean_size": 1.4}}}, {"quantity": "the length of the bond that breaks, in Å", "methods_and_checks": ["Relaxed in PBE0-D3(BJ), in the DFT code. On 33 measured gas-phase bond lengths, PBE0-D3(BJ) is off by a mean of 0.009 Å (0.5%), and passes the marks that were set beforehand."], "members": [{"member": "SiCl3(OH)", "PBE0-D3(BJ)": 1.616}, {"member": "SiCl2(OH)2", "PBE0-D3(BJ)": 1.614}, {"member": "SiCl(OH)3", "PBE0-D3(BJ)": 1.62}, {"member": "Si(OH)4", "PBE0-D3(BJ)": 1.631}]}]}